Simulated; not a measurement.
{"formula": "La2CuGe", "space_group": "P2_1/m", "property": "orbital make-up of the electronic states", "method": {"name": "r²SCAN, with Löwdin's projections of the states", "program": "our DFT code", "known_error": "In our tests on 61 crystals, our DFT code and VASP agreed within 0.05 eV on a centre and 1 point on a share nine times in ten, but another choice of orbitals often changes a share by 10 to 60% of itself, and typically moves a centre by 0.1 eV, or by 0.3 for an early metal's d and 0.7 for a metal's p."}, "notes": ["Our DFT code projects the states on free atoms' orbitals, made orthogonal by Löwdin's method, and our own script averages over energy, so counts and shares are approximate.", "A shell's centre is the mean energy of the middle 80% of its filled states, over all its element's atoms, and its marks are the means around their 10% and 90% points. Its count includes its share of the bonds, so a formally empty shell has one too.", "Energies are from the Fermi level, and states are counted down to −12 eV, or −17 for La 5d, Ge 4s and Ge 4p. A shell may have gaps between its marks, so its centre is a mean and needn't be a level. Weight in a distant band can pull a mark far out, and the centre too.", "Densities of states are of both spins, and are converged to about 5%, except beside narrow peaks and in dips. Those at the Fermi level are averaged over about 0.1 eV, so beside a steep edge they take in its tail.", "The rest of the states lies in shells that aren't named, such as most elements' outer s, or in no orbital, as between the atoms. Most metals' empty p shells aren't projected on, so their neighbours' counts and shares take in part of that weight.", "The d shell of La is wide enough to take in part of the neighbours' states, so its weight in the filled states and at the Fermi level can be too high.", "The f shell of La is empty in the free atom, so its count is mixed in from other states, and its weight in the filled states and at the Fermi level depends much on the projection.", "The remaining notes are on the crystal's structure and ground state.", "r²SCAN can give a metal moments that are too large, or that the real one lacks, and can choose the wrong order."], "caution": "The crystal's structure or ground state is in some doubt; see the notes after the results.", "values": {"filled_shells": {"La 5d": {"electrons_per_atom": 2.1, "centre_eV": -1.69, "lower_mark_eV": -5.2, "upper_mark_eV": -0.3}, "La 4f": {"electrons_per_atom": 0.1, "centre_eV": -1.37, "lower_mark_eV": -3.9, "upper_mark_eV": -0.2}, "Cu 3d": {"electrons_per_atom": 9.7, "centre_eV": -3.21, "lower_mark_eV": -3.5, "upper_mark_eV": -2.6}, "Ge 4s": {"electrons_per_atom": 1.4, "centre_eV": -8.28, "lower_mark_eV": -8.6, "upper_mark_eV": -5.5}, "Ge 4p": {"electrons_per_atom": 3.1, "centre_eV": -1.97, "lower_mark_eV": -3.9, "upper_mark_eV": -0.6}}, "states_at_the_fermi_level_per_eV_per_atom": 0.77, "mean_states_per_eV_per_atom_in_ranges_from_the_fermi_level": {"−1.5 to 0 eV": 0.76, "−0.3 to 0 eV": 0.58, "0 to 0.3 eV": 0.98, "0 to 1.5 eV": 0.87}, "shares_at_the_fermi_level_percent": {"La 5d": 70, "Ge 4p": 9, "La 4f": 6, "Cu 3d": 2, "Ge 4s": 1, "the rest": 12}, "states_at_the_fermi_level_per_eV_per_atom_of_its_element": {"La 5d": 1.09, "La 4f": 0.087, "Cu 3d": 0.072, "Ge 4s": 0.018, "Ge 4p": 0.29}}, "structure": {"cell": {"a": 6.211, "b": 4.286, "c": 8.463, "beta": 110.69}, "sites": [["La", "2e", 0.2124, 0.25, 0.4098], ["La", "2e", 0.2233, 0.25, 0.9454], ["Cu", "2e", 0.5944, 0.25, 0.7718], ["Ge", "2e", 0.6595, 0.25, 0.2945]], "relaxed_in": "r²SCAN", "starting_structure": "a calculated one from the Alexandria database"}, "ground_state": {"method": "r²SCAN", "program": "our DFT code", "energy_above_hull_meV_per_atom": 71, "magnetic_order": "antiferromagnetic", "kind_of_order_is_decided_in_this_method": false}, "notes_on_the_results": {"notes": ["Within 1.5 eV of the Fermi level the density of states, per eV and atom and averaged over about 0.1 eV, is highest (1.05) at +0.15 eV. Within 1.5 eV of the Fermi level it is lowest (0.55) at −0.15 eV.", "The remaining notes are on the crystal's structure and ground state.", "The magnetic order is undecided, since the lowest states are too close to rank with confidence."]}, "run_times": {"this_property": ["Our DFT code, r²SCAN single point with density of states (16 atoms, 144 k-points, 825-point k-mesh for the density of states, spin-polarised): 2.6 min on 16 vCPUs (AMD EPYC)."]}}